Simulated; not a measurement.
{"formula": "AlAs", "space_group": "F-43m", "property": "the optical frequencies, with the atoms that move in each", "method": {"name": "lattice dynamics at Γ, starting from the crystal as relaxed in r²SCAN0", "program": "our DFT code", "run_in": "r²SCAN0", "as_run": ["Our DFT code calculated the vibrations at Γ by perturbation theory in r²SCAN0, for the relaxed crystal."], "in_general": "The harmonic frequencies at the zone centre of the primitive cell are calculated in the ground state's own method and magnetic order, for a metal or an insulator. They leave out the longitudinal shift, anharmonicity and the rest of the zone, so they can't show that a crystal is stable. Against 15 or more crystals' measurements, r²SCAN's and HSE06's highest frequency was typically 2 or 3% off, more if soft. Our DFT code gives the force constants, or VASP the forces on displaced atoms, from which our own scripts take them. The scripts impose the crystal's symmetry and the acoustic sum rule, and find the modes."}, "notes": ["Our DFT code calculated the vibrations at Γ by perturbation theory in r²SCAN0, for the relaxed crystal."], "values": {"lowest_optical_vibration_at_Γ_in_cm⁻¹": 367, "highest_vibration_at_Γ_without_the_longitudinal_shift_in_cm⁻¹": 367}, "structure": {"cell": {"a": 5.657}, "sites": [["Al", "4a", 0, 0, 0], ["As", "4c", 0.25, 0.25, 0.25]], "relaxed_in": "r²SCAN0", "starting_structure": "a measured one from the Crystallography Open Database"}, "notes_on_the_results": {"notes": ["Optical vibrations at Γ in cm⁻¹: 367 (×3). Its kinetic energy is 74% Al and 26% As. In a polar crystal these are the transverse frequencies.", "Each element's frequency in cm⁻¹, if one of its atoms moved in every primitive cell, all in step, with the other atoms held, as a root mean square over sites and directions: Al 315 and As 189. The root mean square of all the frequencies at Γ, with the three acoustic ones as zero, is 259 cm⁻¹."]}, "run_times": {"this_calculation": ["Our DFT code, r²SCAN0 DFPT Γ-point phonons with their ground state (2 atoms, 7×7×7 k-mesh): 36 s on 16 vCPUs (Intel Xeon)."]}}